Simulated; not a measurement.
{"material": "amorphous Zn₆₃Ga₂₀In₁₇ oxide", "family": "amorphous oxide semiconductors", "design": {"base": "Zn", "second": "Ga", "second_percent": 20, "third": "In", "third_percent": 17, "fourth": null, "fourth_percent": 0}, "nominal_atomic_percent": {"Ga": 9.15, "In": 7.78, "O": 54.23, "Zn": 28.83}, "method": "One cell of this glass, which learned potentials quenched from the melt and DFT then relaxed. One cell's values scatter about the glass's. Springs kept the hot anions from pairing. So fast a quench leaves more disorder than a real glass has, and the composition may really crystallise or unmix. VASP then calculated the cells in r²SCAN+rVV10 at one k-point, without spin. A cell counts as relaxed if no force is over 0.15 eV/Å. A learned potential proposes how the ions follow a strain or a field, and directions in which it slides are pinned. That can leave one cell's modulus a fifth too high. The moduli are Voigt's averages, an upper bound. Neighbours are counted within 1.32 times the cation's usual distance to its three nearest anions, and their means are over the cations. The mean bond length averages each kind of bond's median. The formation energy is from the elements' crystals and molecules, whose runs had their own cutoff and k-meshes, with no correction. The electrons' responses are plain r²SCAN's. ε∞ is from our DFT code, by perturbation theory on a 3×3×3 mesh, with the cells as VASP had relaxed them. The ions' part of κ is VASP's, with Born charges from a finite field at one k-point. The spectrum is VASP's, of independent electrons on a 3×3×3 mesh, with the empty bands raised by HSE06's shift. Tauc's line is fitted where α is 30,000 to 200,000 per cm, and no gap is given where it ends well below the cells' lowest transitions. The index is at 633 nm, from our DFT code's ε∞, with that spectrum's dispersion.", "check_against_measurements": {"summary": "Against measurements on dense films and bulk glasses of oxides and oxynitrides, this method's mean error, and its root-mean-square error in a change, were: density 1% low and 5% (45 cases); Young's modulus 18% low and 21% (29 cases); index 1% high and 3% (34 cases); dielectric constant κ 3% low and 37% (76 cases); Tauc gap 13% low and 23% (31 cases, and 1 with no value). Over amorphous materials of all sorts, they were 1% high and 2% for 50 bond lengths, and 1% high and 13% for 53 coordination numbers. No formation energy or thermal conductivity was compared. Those cases had ε∞ from VASP's finite field at one k-point, so the index and κ with our DFT code's ε∞ haven't been compared with measurements.", "properties": {"density": {"bar": "met", "least_change_taken_as_resolved": "12%"}, "Young's modulus": {"bar": "missed, with an error in a change of 21% (23% among films), against a bar of 11% and 64% for predicting no change", "least_change_taken_as_resolved": "26%"}, "refractive index": {"bar": "missed, with an error in a change of 4.1% among films, against a bar of 3.5% and 19% for predicting no change", "least_change_taken_as_resolved": "7%"}, "dielectric constant κ": {"bar": "missed, with an error in a change of 37% (45% among films), against a bar of 15% and 90% for predicting no change", "least_change_taken_as_resolved": "57%"}, "mean bond length": {"bar": "missed, with an error in a change of 2.7% among films, against a bar of 2% and 22% for predicting no change", "least_change_taken_as_resolved": "4%"}, "mean coordination number": {"bar": "missed, with an error in a change of 13% (15% among films), against a bar of 10% and 69% for predicting no change", "least_change_taken_as_resolved": "17%"}}}, "atoms_in_the_cell": {"Ga": 9, "In": 9, "O": 56, "Zn": 29}, "density_g_per_cm3": 5.815, "youngs_modulus_gpa": 91.486, "mean_coordination": 4.383, "mean_bond_length_angstrom": 1.999, "formation_energy_ev_per_atom": -1.69, "static_dielectric_constant": 13.212, "refractive_index": 2.128, "bulk_modulus_gpa": 93.998, "shear_modulus_gpa": 34.193, "electronic_dielectric_constant": 4.236, "hse06_gap_between_levels_at_gamma_ev": 2.413, "failures": [], "structure_from_the_learned_potential": {"cubic_cell_side_angstrom": 10.889, "positions_angstrom": {"Ga": [[0.263, 10.144, 7.888], [3.264, 6.543, 9.173], [1.474, 3.76, 5.281], [0.558, 4.974, 8.267], [0.534, 6.547, 5.221], [6.465, 4.608, 4.345], [3.446, 10.544, 7.038], [8.61, 8.917, 8.839], [3.437, 7.501, 1.364]], "In": [[0.321, 2.252, 2.677], [6.073, 10.341, 9.377], [6.258, 7.24, 6.876], [6.489, 7.825, 3.674], [4.484, 2.176, 4.671], [0.118, 8.842, 0.671], [3.687, 6.021, 3.98], [5.842, 10.761, 1.982], [8.852, 1.729, 8.27]], "O": [[5.815, 3.678, 5.907], [7.987, 3.826, 1.001], [9.967, 10.449, 4.956], [2.196, 7.864, 8.52], [9.274, 8.187, 10.372], [9.828, 8.892, 7.506], [7.346, 6.02, 10.396], [4.454, 8.023, 2.891], [7.183, 1.203, 1.098], [4.287, 7.043, 10.643], [9.492, 10.005, 1.44], [3.331, 2.335, 2.933], [1.208, 3.616, 7.126], [5.399, 4.999, 2.813], [2.334, 2.054, 9.68], [0.962, 0.769, 1.406], [2.741, 5.951, 2.113], [4.402, 9.219, 6.123], [10.718, 5.875, 6.799], [10.419, 6.773, 1.505], [9.833, 1.863, 10.224], [9.0, 2.929, 6.363], [7.33, 9.654, 2.978], [2.289, 7.15, 5.152], [7.766, 5.914, 7.232], [0.66, 5.007, 4.158], [4.045, 0.045, 1.023], [7.409, 3.095, 8.908], [2.229, 10.096, 3.573], [9.969, 4.907, 9.446], [7.206, 8.667, 5.565], [5.144, 0.136, 4.077], [3.291, 4.225, 5.132], [9.311, 1.687, 3.38], [8.233, 5.146, 4.294], [6.78, 8.468, 8.559], [10.107, 7.558, 4.464], [2.137, 8.569, 0.656], [4.947, 3.858, 0.249], [3.598, 1.364, 6.455], [5.585, 6.388, 4.996], [0.31, 3.807, 1.373], [7.565, 6.974, 2.119], [0.952, 2.111, 4.662], [2.088, 5.153, 9.393], [6.763, 0.939, 6.804], [3.914, 10.265, 8.826], [6.537, 2.669, 3.794], [0.698, 10.154, 9.708], [5.53, 1.384, 9.621], [8.209, 10.711, 9.272], [4.209, 3.496, 8.204], [10.565, 0.924, 7.451], [4.389, 6.476, 7.63], [1.695, 9.931, 6.7], [6.326, 9.252, 0.302]], "Zn": [[5.772, 2.384, 7.893], [2.513, 9.308, 9.781], [4.24, 3.614, 1.953], [8.782, 0.486, 0.226], [2.671, 0.53, 2.256], [10.194, 1.536, 5.57], [9.014, 4.944, 6.1], [2.577, 2.436, 7.753], [9.754, 3.634, 0.118], [0.764, 1.199, 10.424], [6.675, 5.276, 1.241], [3.848, 9.454, 4.197], [2.94, 7.89, 6.764], [9.322, 6.28, 10.798], [8.009, 8.681, 1.183], [9.05, 10.637, 3.25], [6.565, 2.718, 10.725], [6.145, 7.487, 10.3], [7.897, 2.554, 2.429], [0.878, 5.457, 2.113], [7.876, 4.946, 8.834], [3.425, 3.782, 9.971], [3.772, 0.987, 10.301], [0.943, 10.216, 4.84], [9.206, 6.418, 3.129], [4.372, 4.716, 6.762], [6.247, 10.393, 5.618], [7.39, 2.315, 5.527], [9.189, 8.761, 5.661]]}}, "structure_relaxed_by_dft": {"cubic_cell_side_angstrom": 10.834, "positions_angstrom": {"Ga": [[0.288, 10.075, 7.862], [3.227, 6.51, 9.129], [1.471, 3.724, 5.246], [0.548, 4.965, 8.229], [0.523, 6.516, 5.152], [6.437, 4.583, 4.335], [3.467, 10.483, 7.002], [8.572, 8.869, 8.791], [3.439, 7.436, 1.36]], "In": [[0.355, 2.233, 2.667], [6.048, 10.31, 9.341], [6.182, 7.252, 6.844], [6.485, 7.778, 3.667], [4.441, 2.17, 4.609], [0.127, 8.832, 0.685], [3.686, 6.002, 3.968], [5.804, 10.709, 1.977], [8.802, 1.707, 8.218]], "O": [[5.799, 3.65, 5.908], [7.942, 3.828, 1.003], [9.902, 10.414, 4.953], [2.121, 7.82, 8.502], [9.243, 8.161, 10.334], [9.803, 8.821, 7.465], [7.313, 5.995, 10.333], [4.444, 7.96, 2.89], [7.137, 1.204, 1.099], [4.278, 7.002, 10.58], [9.44, 9.96, 1.463], [3.251, 2.327, 2.881], [1.202, 3.61, 7.086], [5.364, 4.976, 2.814], [2.309, 2.052, 9.636], [0.925, 0.717, 1.399], [2.783, 5.832, 2.074], [4.416, 9.13, 6.1], [10.671, 5.875, 6.752], [10.394, 6.728, 1.484], [9.767, 1.859, 10.165], [8.971, 2.932, 6.35], [7.28, 9.616, 2.986], [2.282, 7.11, 5.106], [7.701, 5.923, 7.18], [0.651, 4.956, 4.103], [4.018, 10.828, 0.995], [7.367, 3.084, 8.857], [2.196, 9.986, 3.538], [9.895, 4.89, 9.383], [7.183, 8.629, 5.543], [5.092, 0.136, 4.056], [3.291, 4.189, 5.087], [9.28, 1.714, 3.393], [8.213, 5.09, 4.262], [6.735, 8.441, 8.516], [10.043, 7.525, 4.392], [2.129, 8.508, 0.688], [4.932, 3.88, 0.264], [3.612, 1.36, 6.416], [5.568, 6.352, 4.987], [0.329, 3.756, 1.336], [7.52, 6.926, 2.1], [0.983, 2.048, 4.648], [2.044, 5.13, 9.399], [6.785, 0.925, 6.784], [3.913, 10.195, 8.791], [6.482, 2.632, 3.776], [0.707, 10.094, 9.686], [5.487, 1.402, 9.565], [8.174, 10.665, 9.227], [4.167, 3.497, 8.172], [10.553, 0.925, 7.433], [4.335, 6.459, 7.587], [1.717, 9.859, 6.654], [6.296, 9.217, 0.314]], "Zn": [[5.739, 2.401, 7.829], [2.53, 9.252, 9.774], [4.107, 3.69, 1.936], [8.738, 0.486, 0.241], [2.648, 0.482, 2.231], [10.144, 1.541, 5.553], [8.972, 4.947, 6.081], [2.557, 2.411, 7.711], [9.691, 3.627, 0.109], [0.744, 1.198, 10.368], [6.591, 5.249, 1.21], [3.82, 9.379, 4.19], [2.859, 7.866, 6.741], [9.285, 6.257, 10.73], [7.979, 8.631, 1.183], [8.991, 10.606, 3.253], [6.531, 2.718, 10.673], [6.124, 7.46, 10.239], [7.864, 2.557, 2.423], [0.902, 5.414, 2.052], [7.817, 4.93, 8.765], [3.401, 3.775, 9.94], [3.744, 0.995, 10.257], [0.934, 10.207, 4.82], [9.173, 6.334, 3.067], [4.35, 4.705, 6.73], [6.249, 10.358, 5.569], [7.377, 2.306, 5.487], [9.152, 8.706, 5.631]]}}, "run_times": ["r²SCAN response to a field in our DFT code, 4 runs (96 to 103 atoms): 26 to 32 s each on one H100."]}